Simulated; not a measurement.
{"formula": "Ba3ThSe7", "space_group": "Imm2", "property": "relaxed structure and ground state", "method": {"name": "r²SCAN+D4", "program": "dft", "in_general": "The crystal is relaxed with density functional theory in a plane-wave PAW code, using r²SCAN+D4, with spin. That is r²SCAN, a meta-GGA functional, with the D4 correction for dispersion forces. DFT starts from a learned potential's guess (PET-MAD or PET-OMat) where that lies near the starting structure, and from the starting structure too where the guess goes far. A few collinear magnetic orders are tried wherever a moment survives, and the relaxation keeps the starting symmetry unless such an order lowers it. All this is at 0 K, for perfectly ordered crystals, without zero-point energy, spin–orbit coupling or a Hubbard U. D4 adds an attraction between pairs of atoms, whose strength goes by their elements, their numbers of neighbours and their estimated charges, and a term for triples. For many elements the pairs' strength can change abruptly with the number of neighbours, which put steps of up to 40 meV per atom in the energies of their measured crystals as we scaled the cells. Such steps turned up with Be, Na, Mg, K, Ca, Cr, Mn, Fe, Co, Ni, Rb, Sr, Tc, Ru, Pd, In, Sn, Cs, Ba, Eu, Re, Os, Tl and Pb, though seldom with some of them. Smaller ones, of up to about 7 meV per atom, also turned up with some of the other elements, most often Mo and W."}, "notes": ["Thorium has no stable isotope, so this crystal is radioactive.", "The dispersion term of r²SCAN+D4 can change abruptly with an atom's number of neighbours. As we scaled measured crystals' cells, this put steps of up to 10 meV per atom in the energies of some with Ba. We didn't check this crystal or its elements' references for such a step. One could make its cell and energy wrong."], "structure": {"cell": {"a": 5.836, "b": 12.515, "c": 9.563}, "sites": [["Ba", "2a", 0, 0, 0], ["Ba", "4d", 0, 0.2606, 0.2918], ["Th", "2b", 0, 0.5, 0.9075], ["Se", "2a", 0, 0, 0.349], ["Se", "4c", 0.2962, 0, 0.699], ["Se", "4d", 0, 0.2668, 0.9483], ["Se", "4d", 0, 0.405, 0.6118]], "relaxed_in": "r²SCAN+D4", "starting_structure": "a calculated one from the Materials Project", "before_relaxation": {"space_group": "Imm2", "cell": {"a": 5.867, "b": 12.618, "c": 9.625}, "sites": [["Ba", "2a", 0, 0, 0], ["Ba", "4d", 0, 0.2606, 0.2925], ["Th", "2b", 0, 0.5, 0.9085], ["Se", "2a", 0, 0, 0.35], ["Se", "4c", 0.2969, 0, 0.6985], ["Se", "4d", 0, 0.268, 0.9487], ["Se", "4d", 0, 0.4057, 0.614]]}}, "values": {"volume_Å3_per_atom": 31.75, "density_g_per_cm3": 5.69, "formation_energy_eV_per_atom": -1.915, "band_gap_eV": 1.23, "least_direct_gap_eV": 1.24, "magnetic_order": "none"}, "notes_on_the_results": {"notes": ["Relaxed Ba₃ThSe₇: space group Imm2, 11 atoms in the primitive cell, 31.75 Å³ per atom, 5.69 g/cm³", "Neighbours: Ba1 has 9 Se at 3.33 to 3.38 Å. Ba2 has 9 Se at 3.29 to 3.97 Å. Th has 8 Se at 2.94 to 3.07 Å. Se1 has 2 Th at 2.97 Å (158° apart) and 3 Ba (2 at 3.31 and 1 at 3.34 Å). Se2 has 1 Se at 2.38 Å, 1 Th at 3.03 Å and 3 Ba (2 at 3.34 and 1 at 3.36 Å). Se3 has 1 Th at 2.94 Å and 4 Ba (1 at 3.29, 2 at 3.30 and 1 at 3.38 Å). Se4 has 1 Se at 2.38 Å, 1 Th at 3.07 Å and 5 Ba (2 at 3.33, 1 at 3.55 and 2 at 3.97 Å).", "Formation energy: −1.915 eV per atom, from bcc Ba (space group Im-3m), fcc Th (space group Fm-3m) and trigonal Se (space group P3_121).", "Magnetism: no moments survive from a start with parallel spins.", "Band gap (r²SCAN+D4): 1.23 eV, indirect, from a point near k = (0.51, 0, 0) to the zone-boundary point k = (0.5, 0.5, 0). At their nearest, the two edges' k-points lie 0.25 Å⁻¹ apart. The least direct gap is 1.24 eV, at a point near k = (0.5, 0, 0). Here k is in the reciprocal axes of the conventional cell."]}, "run_times": {"this_calculation": ["r²SCAN+D4 single point, 2 runs (11 atoms): 14 s (32 k-points, spin-polarised) and 22 s (135 k-points) on 4 vCPUs (AMD EPYC).", "r²SCAN+D4 relaxation (11 atoms, 32 k-points, 6 steps): 17 s on 4 vCPUs (AMD EPYC).", "r²SCAN+D4 single point with band energies (11 atoms, 32 k-points, bands at 57 k-points): 9 s on 16 vCPUs (AMD EPYC).", "r²SCAN+D4 single point with band energies (11 atoms, 32 k-points, bands at 28 k-points): 33 s on 4 vCPUs (Intel Xeon).", "Together these used 8.1 vCPU-minutes."]}}